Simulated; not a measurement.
{"formula": "Ti2Cr3Si", "space_group": "R-3m", "property": "Bader charges", "method": {"name": "r²SCAN, with Bader's analysis of the density", "program": "our DFT code", "known_error": "In our tests on over 100 crystals, our DFT code's and VASP's mean charges of an element differed by 0.01 e in the median, and by about 0.3 e at most, in perchlorates, where our DFT code's match a calculation with all the electrons."}, "notes": ["A Bader charge is not an oxidation state: in a salt it's usually smaller, and in an alloy it also counts how the atoms share the space.", "Our own script averages the atoms' charges, and gives any maximum of the density on a bond between two like atoms of a non-metal or metalloid to those atoms.", "Electrons between the atoms, as in an electride, count as an atom's unless the density has a maximum there.", "The remaining notes are on the crystal's structure and ground state.", "r²SCAN puts the magnetic metals Cr, Fe and Co too low in energy beside many of their compounds, so one that has been made can seem unstable, most of all where that element is among its competing phases."], "caution": "The crystal's structure or ground state is in some doubt; see the notes after the results.", "values": {"mean_charges_e": {"Ti": 1.22, "Cr": -0.39, "Si": -1.28}, "mean_basin_volumes_Å3": {"Ti": 10.6, "Cr": 13.7, "Si": 17.1}}, "structure": {"cell": {"a": 4.744, "c": 12.212}, "sites": [["Ti", "6c", 0, 0, 0.3775], ["Cr", "9d", 0.5, 0, 0.5], ["Si", "3a", 0, 0, 0]], "relaxed_in": "r²SCAN", "starting_structure": "a calculated one from the Alexandria database"}, "ground_state": {"method": "r²SCAN", "program": "our DFT code", "energy_above_hull_meV_per_atom": 168, "magnetic_order": "none"}, "notes_on_the_results": {"notes": ["The remaining notes are on the crystal's structure and ground state.", "Another structure of this formula, one from the Materials Project in space group P6_3/mmc, lies 27 meV per atom below the crystal."]}, "run_times": {"this_property": ["Our DFT code, r²SCAN single point with Bader charges (6 atoms, 11×11×11 k-mesh): 20 s on 4 vCPUs (AMD EPYC)."]}}